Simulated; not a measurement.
{"formula": "NiPd4Au", "space_group": "Pmmm", "property": "magnetocrystalline anisotropy and orbital moments", "method": {"name": "r²SCAN with spin–orbit coupling, in the projected form, by second variation, summed by tetrahedra", "program": "dft", "known_error": "On 20 ferromagnetic metals in our tests, given their measured structures and orders, it had the measured easy direction for 16 and the anisotropy constant within a factor of two for 10, but another order can reverse its sign. r²SCAN has no unique form for spins that can tilt. On 60 random magnets with small cells, in the DFT code but with smearing, older PAW data and coarser k-meshes, the spin–orbit part in its multicollinear form, which we trust less, differed from the projected form's by a median of 21%, and had the other sign for 6. In the projected form, second variation came within 10% of self-consistent runs for 56 of the 58 of those that had both."}, "notes": ["The anisotropy field is 2K/M, the magnetic hardness is √(K/μ₀M²), and the bound on the energy product is for a coercivity as large as that field.", "With so heavy an element, second variation can be a third off a self-consistent result.", "The anisotropy is for 0 K, and includes the dipolar energy. We haven't tested the orbital moments against measurements.", "An element's sites are numbered as they come in the structure.", "The remaining notes are on the crystal's structure and ground state.", "r²SCAN can give a metal moments that are too large, or that the real one lacks, and can choose the wrong order."], "values": {"anisotropy_constant_MJ_per_m3": 0.47, "anisotropy_energy_meV_per_magnetic_atom": 0.26, "easy_axis": "c", "hard_axis": "a", "direction_is_clear_of_the_k_point_error": true, "anisotropy_field_T": 4.6, "magnetic_hardness_parameter": 2.97, "bound_on_the_energy_product_kJ_per_m3": 13, "spin_magnetisation_T": 0.26, "orbital_moments_μB": {"spins along c": {"Ni": 0.073, "Pd1": 0.016, "Pd2": 0.03, "Au": 0.013}, "spins along b": {"Ni": 0.078, "Pd1": 0.014, "Pd2": 0.034, "Au": 0.018}}}, "structure": {"cell": {"a": 2.772, "b": 3.861, "c": 8.325}, "sites": [["Ni", "1a", 0, 0, 0], ["Pd", "2q", 0, 0, 0.3197], ["Pd", "2t", 0.5, 0.5, 0.1564], ["Au", "1h", 0.5, 0.5, 0.5]], "relaxed_in": "r²SCAN", "starting_structure": "a calculated one from the Alexandria database"}, "ground_state": {"method": "r²SCAN", "program": "dft", "energy_above_hull_meV_per_atom": 39, "magnetic_order": "ferromagnetic"}, "notes_on_the_results": {"notes": ["Spin–orbit coupling is added to the collinear state by second variation. In r²SCAN the spin moments within atomic spheres are Ni 1.23, Pd1 0.16, Pd2 0.26, Au 0.03 μB.", "The easiest direction is c. Spins along b cost 0.262 meV per magnetic atom more, and along a, the hardest, 0.692. The barrier between the first two is K = 0.47 MJ/m³, to within about 0.05 from the k-points and how they are summed.", "In meV per magnetic atom, the energy along b less that along c is made of +0.215 from spin–orbit coupling in second variation with smearing, +0.056 from removing the smearing and −0.008 from the dipolar fields between the atoms (without a sample's shape). Half the change in each element's spin–orbit energy is Ni −0.007, Pd +0.290, Au −0.115. That splits what two elements cause together equally between them, and would add up to the first part if second order were exact.", "Orbital moments are means over a site's atoms, projected on orthogonalised (Löwdin) atomic orbitals, in second variation, and positive where parallel to the atom's spin.", "The dipolar part is summed over the spin density of the run without spin–orbit coupling. It leaves out each atom's field on itself, taking an atom to be all the points that lie nearest to it.", "In its projected form, r²SCAN sees the spin density only along the direction that is being tested, so a tilt of the spins away from that direction has no exchange field.", "The finest k-mesh has 13,824 points. The directions' energies are summed on it by tetrahedra, which have no smearing but converge more slowly with the k-mesh. The density, the spin and orbital moments and the elements' shares have a Gaussian smearing of 0.1 eV. The PAW data and the cutoff, of 528 eV, are the defaults of the DFT code."]}, "run_times": {"this_property": ["r²SCAN single point (6 atoms, 512 k-points, spin-polarised): 56 s on 4 vCPUs (Intel Xeon).", "NumPy and SciPy, dipolar sum over the spin density: 5 s on 4 vCPUs (Intel Xeon).", "r²SCAN single point with force-theorem magnetic anisotropy, continued from the converged state, 2 runs (6 atoms, 512 k-points, spin-polarised): 6.6 min (4,096-point k-mesh for the non-self-consistent bands) and 13 min (13,824-point k-mesh for the non-self-consistent bands) on 4 vCPUs (Intel Xeon).", "Together these used 83 vCPU-minutes."]}}